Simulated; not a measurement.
{"guest": "B", "face": "Al(111)", "about": "B in place of Al, from the face inwards. That bears on whether it gathers at the face of a growing film of Al, or is buried in it.", "method": "Plane-wave PAW DFT in VASP 6.6.1, with its usual datasets at 450 eV. rev-vdW-DF2 made the structures, from the proposals of the learned potential PET-MAD. RPBE, BEEF-vdW and r²SCAN+rVV10 are single points on those, with all lengths scaled to each one's own lattice. The face is an ideal one, in a small cell with no other defect, and energies are electronic unless they say otherwise. The slab is Al42, 11.7 Å thick with its lowest 14 atoms held, in a cell of 0.49 nm² by 25.2 Å. Its k-mesh is 3×3 for structures and 7×7 for energies, which are extrapolated from a Gaussian smearing of 0.2 eV, and have a dipole correction. The slab's runs have no spin, and each state was tested for a magnet from one start in rev-vdW-DF2. Against rev-vdW-DF2's, lengths are +0.6% in RPBE, -0.4% in BEEF-vdW, -1.3% in r²SCAN+rVV10. The guest is counted from BH3 less 3/2 H2, in the gas, and the atom that it replaces from solid Al.", "search": "One Al atom was replaced in each of 3 of its planes. At each site, PET-MAD relaxed 32 starts up to 1.5 Å off the site, and DFT the lowest one or two that stayed within 2.4 Å of it and left the other atoms on theirs. Any structure in which whole planes of the film had slid was set aside, even if lower, since these values are for the unfaulted film. The guest may be lower between the atoms, on top of the face, or where a neighbour has filled the site, none of which is sought here, and nor is any barrier.", "known_errors": ["Our check against measurements, mostly quoted ones, had only lone atoms in pure metals, with no halogen and only two on a lattice site. It added the interstitials' zero-point energies. For the deepest H's energy against the enthalpy of solution in the bulk, in 14 cases (H), rev-vdW-DF2 was off by a mean 0.11 eV (24% of their mean size), and by 21% in the changes between them, which met our mark. The first figure is 42% in RPBE, 52% in BEEF-vdW and 23% in r²SCAN+rVV10. For the face's state against the deepest, beside the enthalpy of segregation, in 15 cases (C, S, Si and H), rev-vdW-DF2 was off by a mean 0.29 eV (23% of their mean size), and by 56% in the changes between them, which missed our mark. The first figure is 25% in RPBE, 25% in BEEF-vdW and 30% in r²SCAN+rVV10. Those on a lattice site were off by 0.70 eV (50%) and 0.75 eV (79%), against measurements that we had marked beforehand as weak.", "In random samples, the differences between a case's states and tops moved by a mean 0.01 eV (1% of their mean size) and at most 0.10 eV, in 174 cases, with two more k-points each way in rev-vdW-DF2. Lone atoms' formation energies then moved by a mean 0.01 eV (1% of their mean size) and at most 0.14 eV, in 171 cases. The Bader charges' grid wasn't tested.", "Our DFT code, a second code with its own datasets, differed on the energies between states and tops by a mean 0.02 eV (1% of their mean size) and at most 0.14 eV, in 122 cases, and in r²SCAN+rVV10 by a mean 0.02 eV (1% of their mean size) and at most 0.15 eV, in 122 cases. It didn't repeat the formation energies.", "On lattice sites, a larger slab moved those differences in rev-vdW-DF2 by a mean 0.11 eV (13% of their mean size) and at most 0.53 eV, in 18 cases, and the formation energies by a mean 0.09 eV (5% of their mean size) and at most 0.59 eV, in 20 cases.", "Between the atoms, a larger slab moved those differences in rev-vdW-DF2 by a mean 0.08 eV (4% of their mean size) and at most 0.37 eV, in 9 cases, and the formation energies by a mean 0.05 eV (4% of their mean size) and at most 0.20 eV, in 9 cases.", "With three times the starts, on the same potential, 1 of 119 states and 1 of 15 tops were new or over 0.05 eV lower."], "sites": [{"site_under_the_outermost_atoms_Å": 0.0, "the_guest_lies": "beside or over the vacancy, rather than in it", "formation_energy_eV": {"rev-vdW-DF2": 0.46, "RPBE": 0.8, "BEEF-vdW": 0.75, "r²SCAN+rVV10": 0.8, "range": "0.34 eV, 48% of their mean size", "signs": "agree"}, "energy_over_that_at_4.7_Å_eV": {"rev-vdW-DF2": -0.21, "RPBE": -0.18, "BEEF-vdW": -0.29, "r²SCAN+rVV10": -0.24, "range": "0.11 eV, 48% of their mean size", "signs": "agree"}, "in_rev-vdW-DF2": {"move_off_the_site_Å": 2.03, "height_over_the_clean_face's_outermost_atoms_Å": -1.18, "nearest_neighbours_Å": {"Al": [2.11, 2.12, 2.13, 2.13, 2.16]}, "bader_charge_e": -2.88, "largest_move_of_a_film_atom_Å": 0.15, "it_and_its_neighbours_Å": "B 0.00 0.00 -1.18; Al -1.08 -1.33 -2.40; Al -1.68 0.29 0.07; Al 1.72 -0.37 -2.38; Al 1.22 1.28 0.02; Al -0.50 1.68 -2.45"}}, {"site_under_the_outermost_atoms_Å": 2.4, "the_guest_lies": "beside or over the vacancy, rather than in it", "formation_energy_eV": {"rev-vdW-DF2": 0.52, "RPBE": 0.86, "BEEF-vdW": 0.9, "r²SCAN+rVV10": 0.95, "range": "0.43 eV, 53% of their mean size", "signs": "agree"}, "energy_over_that_at_4.7_Å_eV": {"rev-vdW-DF2": -0.15, "RPBE": -0.12, "BEEF-vdW": -0.14, "r²SCAN+rVV10": -0.09, "range": "0.06 eV, 48% of their mean size", "signs": "agree"}, "in_rev-vdW-DF2": {"move_off_the_site_Å": 2.02, "height_over_the_clean_face's_outermost_atoms_Å": -0.88, "nearest_neighbours_Å": {"Al": [2.17, 2.17, 2.19, 2.19, 2.26, 2.27]}, "bader_charge_e": -3.13, "largest_move_of_a_film_atom_Å": 1.06, "it_and_its_neighbours_Å": "B 0.00 0.00 -0.88; Al -1.91 -0.29 0.11; Al 1.79 0.79 0.08; Al -0.61 2.09 -0.68; Al 0.54 -1.89 0.09; Al 1.61 -0.58 -2.35; Al -1.03 -1.37 -2.36"}}, {"site_under_the_outermost_atoms_Å": 4.7, "the_guest_lies": "beside or over the vacancy, rather than in it", "formation_energy_eV": {"rev-vdW-DF2": 0.67, "RPBE": 0.98, "BEEF-vdW": 1.04, "r²SCAN+rVV10": 1.04, "range": "0.37 eV, 40% of their mean size", "signs": "agree"}, "in_rev-vdW-DF2": {"move_off_the_site_Å": 1.89, "height_over_the_clean_face's_outermost_atoms_Å": -3.65, "nearest_neighbours_Å": {"Al": [2.12, 2.12, 2.12, 2.13, 2.2]}, "bader_charge_e": -2.86, "largest_move_of_a_film_atom_Å": 0.16, "it_and_its_neighbours_Å": "B 0.00 0.00 -3.65; Al -1.64 0.37 -2.36; Al -0.50 1.71 -4.81; Al 1.77 -0.29 -4.80; Al 0.58 -1.60 -2.38; Al 1.18 1.31 -2.35"}}], "doubts": ["Some of these results are doubtful; see the notes after them."], "notes_on_the_results": {"doubts": ["The state at 2.4 Å has a whole plane of the film shifted sideways by 0.3 Å, so its energy may depend on the slab's size.", "The state at 2.4 Å isn't the lowest that was found. A structure with one of the film's atoms moved by over 1.5 Å lies 0.16 eV lower, in rev-vdW-DF2 on the structures' mesh, and such structures weren't sought for themselves."]}, "run_times": ["rev-vdW-DF2 single points on a crystal at several volumes in VASP (1 atoms): 364 s on 16 vCPUs (AMD EPYC).", "RPBE single points on a crystal at several volumes in VASP (1 atoms): 19 s on 16 vCPUs (AMD EPYC).", "BEEF-vdW single points on a crystal at several volumes in VASP (1 atoms): 347 s on 16 vCPUs (AMD EPYC).", "r²SCAN+rVV10 single points on a crystal at several volumes in VASP (1 atoms): 100 s on 16 vCPUs (AMD EPYC).", "a search with the learned potential PET-MAD, 4 runs (42 atoms): 40 to 100 s each on 16 vCPUs (AMD EPYC).", "rev-vdW-DF2 relaxation of a slab in VASP, with the learned potential PET-MAD choosing the steps, 9 runs (42 atoms): 168 to 358 s each on 16 vCPUs (AMD EPYC, Intel Xeon).", "rev-vdW-DF2 single point on a slab in VASP, with Bader's charges by critic2, 6 runs (42 atoms): 221 to 492 s each on 16 vCPUs (AMD EPYC, Intel Xeon).", "RPBE, BEEF-vdW and r²SCAN+rVV10 single points on a slab in VASP, 4 runs (42 atoms): 979 to 1,286 s each on 16 vCPUs (AMD EPYC, Intel Xeon).", "rev-vdW-DF2 test for spin in VASP, 4 runs (42 atoms): 401 to 502 s each on 16 vCPUs (AMD EPYC, Intel Xeon).", "rev-vdW-DF2 relaxation of a molecule, and its single points in four functionals, in VASP, 2 runs (2 to 4 atoms): 132 to 462 s each on 16 vCPUs (AMD EPYC)."]}